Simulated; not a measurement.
{"formula": "BaZrO3", "space_group": "Pm-3m", "property": "relaxed structure and ground state", "method": {"name": "vdW-DF3-opt2", "program": "VASP 6.6.1", "in_general": "The crystal is relaxed with density functional theory in VASP, a plane-wave PAW code, using vdW-DF3-opt2, a nonlocal van der Waals functional, with spin. DFT starts from a learned potential's guess (PET-MAD or PET-OMat) where that lies near the starting structure, and from the starting structure too where the guess goes far. A few collinear magnetic orders are tried wherever a moment survives, and the relaxation keeps the starting symmetry unless such an order lowers it. All this is at 0 K, for perfectly ordered crystals, without zero-point energy, spin–orbit coupling or a Hubbard U. VASP gives the energies, forces and stresses, and our own optimiser moves the atoms and the cell, with the stress corrected for the finite cutoff."}, "values": {"volume_Å3_per_atom": 14.81, "density_g_per_cm3": 6.2, "formation_energy_eV_per_atom": -3.547, "band_gap_eV": 3.22, "least_direct_gap_eV": 3.42, "magnetic_order": "none"}, "structure": {"cell": {"a": 4.199}, "sites": [["Ba", "1a", 0, 0, 0], ["Zr", "1b", 0.5, 0.5, 0.5], ["O", "3c", 0, 0.5, 0.5]], "relaxed_in": "vdW-DF3-opt2", "starting_structure": "a measured one from the Crystallography Open Database", "before_relaxation": {"space_group": "Pm-3m", "cell": {"a": 4.191}, "sites": [["Ba", "1a", 0, 0, 0], ["Zr", "1b", 0.5, 0.5, 0.5], ["O", "3c", 0, 0.5, 0.5]]}}, "measured": ["Measured at an unlisted temperature: a = 4.191 Å (Levin et al., Journal of Solid State Chemistry 175, 170, 2003; COD 1532743). The relaxed volume is 0.6% larger."], "notes_on_the_results": {"notes": ["Relaxed BaZrO₃: space group Pm-3m, 5 atoms in the primitive cell, 14.81 Å³ per atom, 6.20 g/cm³", "Neighbours: Ba has 12 O at 2.97 Å [BaO₁₂ cuboctahedron]. Zr has 6 O at 2.10 Å [ZrO₆ octahedron]. O has 2 Zr at 2.10 Å (180° apart) and 4 Ba at 2.97 Å. The shortest Ba–Zr distance is 3.64 Å.", "Formation energy: −3.547 eV per atom, from bcc Ba (space group Im-3m), hcp Zr (space group P6_3/mmc) and O₂ molecules.", "Magnetism: no moments survive from a start with parallel spins.", "Band gap (vdW-DF3-opt2): 3.22 eV, indirect, from R to Γ. The least direct gap is 3.42 eV, at Γ."]}, "run_times": {"this_calculation": ["VASP, vdW-DF3-opt2 single point, 2 runs (5 atoms): 22 s (54 k-points, spin-polarised, light settings) and 24 s (256 k-points) on 16 vCPUs (AMD EPYC).", "The learned potential PET-OMat, finite-difference Hessian to precondition DFT's relaxation (5 atoms): 12 s on 4 vCPUs (AMD EPYC).", "VASP, vdW-DF3-opt2 relaxation (5 atoms, 54 k-points, 3 steps): 33 s on 16 vCPUs (AMD EPYC).", "VASP, vdW-DF3-opt2 single point with band energies (5 atoms, 128 k-points, bands at 52 k-points): 25 s on 16 vCPUs (AMD EPYC).", "Together these used 29 vCPU-minutes."]}}